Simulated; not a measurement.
{"material": "amorphous Hf₀.₉P₀.₁O₂.₀₅ on monolayer MoS₂", "family": "amorphous insulators on monolayer channels", "design": {"channel": "MoS2", "host": "Hf", "guest": "P", "share": 0.1, "nitrogen": 0}, "what": "one cell of amorphous Hf₀.₉P₀.₁O₂.₀₅", "formula": "Hf32O74P4", "method": "Quenched from the melt with the learned potential PET-MAD, which also gave the vibrations, and relaxed with its cell in r²SCAN (our DFT code). The gap with vibrations is from one snapshot, so its difference from the gap at rest is noisy. A gap is at Γ. It passes over one filled level for every 20 anions, and up to as many empty ones that are spread over fewer than ten atoms. The optical permittivity is from r²SCAN in VASP.", "check_against_measurements": {"summary": "This method failed its check, against 20 barriers for holes by photoemission on MoS₂ and WS₂ of one or more layers. A change of insulator was 1.31 eV off (root mean square), where 0.5 was allowed and predicting no change gives 1.28. The values were 1.0 eV off, and the worst, one each of TiO₂ and ZnO, 2.5 eV. Three changes of channel on silica were 0.95 eV off, against 0.57. Six conduction edges by internal photoemission were from 0.4 eV too low to 1.4 eV too high. These figures are from before hydrogen was tethered to the anions in the melt. The channel's gap, which the barrier for electrons subtracts, is unchecked, as are the density, the permittivity and the bonds.", "properties": {}}, "caveats": ["By our own rule, a cell is partly crystallised if its cations' strongest Bragg peak is over half a perfect crystal's. Glassy ones have 0.15 to 0.4 of it, and some lie between.", "The hybrid's gaps of these glasses can miss those of real films by about 2 eV either way. Silica's is 9.9 eV against a measured 8.9 (Afanas'ev and Stesmans, 2000)."], "quench_ps": 13.8, "partly_crystallised": false, "density_g_cm3": 7.637, "optical_permittivity_zz": 3.669, "gap_ev": {"r2scan": 4.566, "hse06": 5.651, "dielectric_dependent_pbe0": 6.625, "dielectric_dependent_pbe0_with_vibrations": 6.294}, "cations": {"Hf": {"anions_around": 6.094, "median_bond_angstrom": 2.097}, "P": {"anions_around": 4.0, "median_bond_angstrom": 1.539}}, "largest_force_left_ev_angstrom": 0.033, "structure_from_learned_potential": {"lattice_angstrom": [[11.526, 0.0, 0.0], [0.0, 11.526, 0.0], [0.0, 0.0, 11.526]], "sites_fractional": [["Hf", 0.2864, 0.6302, 0.5711], ["O", 0.2285, 0.3455, 0.5694], ["O", 0.7461, 0.9425, 0.3701], ["P", 0.7216, 0.5719, 0.9355], ["O", 0.3786, 0.1551, 0.6336], ["P", 0.8021, 0.0525, 0.6149], ["O", 0.282, 0.1022, 0.8889], ["O", 0.4246, 0.9938, 0.5023], ["O", 0.616, 0.5774, 0.6014], ["O", 0.4742, 0.6507, 0.1102], ["O", 0.9871, 0.851, 0.4323], ["O", 0.9715, 0.3869, 0.8156], ["O", 0.7469, 0.8662, 0.1486], ["Hf", 0.3174, 0.5256, 0.8731], ["O", 0.9429, 0.6864, 0.7663], ["Hf", 0.5699, 0.7065, 0.7228], ["O", 0.1108, 0.7045, 0.5517], ["P", 0.6526, 0.4529, 0.5828], ["O", 0.3367, 0.8481, 0.845], ["O", 0.3739, 0.0653, 0.2592], ["Hf", 0.251, 0.5782, 0.1543], ["O", 0.2578, 0.9764, 0.6443], ["O", 0.9774, 0.0931, 0.9425], ["O", 0.8926, 0.6353, 0.5629], ["O", 0.2206, 0.7319, 0.218], ["Hf", 0.9448, 0.6435, 0.1753], ["O", 0.2084, 0.5723, 0.4169], ["Hf", 0.2019, 0.1102, 0.2996], ["O", 0.5764, 0.3474, 0.2225], ["Hf", 0.2748, 0.406, 0.401], ["O", 0.5483, 0.7845, 0.3438], ["O", 0.4529, 0.6294, 0.8492], ["O", 0.2766, 0.6476, 0.9971], ["Hf", 0.9492, 0.2024, 0.8171], ["Hf", 0.9992, 0.4572, 0.9878], ["O", 0.9005, 0.1214, 0.6733], ["Hf", 0.2164, 0.9578, 0.8175], ["Hf", 0.9846, 0.3604, 0.2544], ["O", 0.4229, 0.7173, 0.6283], ["O", 0.0964, 0.3952, 0.382], ["O", 0.9889, 0.2993, 0.0725], ["O", 0.3867, 0.4163, 0.0043], ["Hf", 0.7488, 0.1057, 0.3255], ["O", 0.5697, 0.3673, 0.6418], ["O", 0.2386, 0.104, 0.4715], ["Hf", 0.4778, 0.0167, 0.1257], ["Hf", 0.6307, 0.7342, 0.2073], ["O", 0.8733, 0.481, 0.1542], ["O", 0.2789, 0.2699, 0.2738], ["O", 0.7734, 0.1195, 0.5023], ["Hf", 0.3713, 0.2412, 0.9251], ["Hf", 0.4022, 0.3272, 0.614], ["O", 0.096, 0.4951, 0.1532], ["Hf", 0.6526, 0.1381, 0.8441], ["O", 0.0619, 0.8705, 0.7462], ["O", 0.1114, 0.2181, 0.7579], ["Hf", 0.7328, 0.4301, 0.2964], ["O", 0.03, 0.6536, 0.3231], ["O", 0.3094, 0.7775, 0.457], ["O", 0.3836, 0.4903, 0.5286], ["O", 0.8889, 0.4643, 0.3751], ["Hf", 0.9908, 0.1264, 0.1086], ["Hf", 0.0203, 0.5442, 0.4641], ["O", 0.8376, 0.5074, 0.9145], ["O", 0.7825, 0.2341, 0.8698], ["O", 0.8092, 0.7058, 0.2678], ["O", 0.3432, 0.9079, 0.0754], ["O", 0.9994, 0.8225, 0.1577], ["Hf", 0.151, 0.7762, 0.3838], ["Hf", 0.7009, 0.8744, 0.984], ["O", 0.6591, 0.4246, 0.4524], ["O", 0.6402, 0.5579, 0.2245], ["O", 0.1487, 0.0607, 0.1268], ["O", 0.048, 0.1959, 0.2722], ["O", 0.5785, 0.8107, 0.8717], ["Hf", 0.145, 0.3797, 0.7273], ["O", 0.5461, 0.8516, 0.0899], ["Hf", 0.4535, 0.2309, 0.2758], ["Hf", 0.5109, 0.4807, 0.1217], ["O", 0.8429, 0.9271, 0.6043], ["Hf", 0.1759, 0.8847, 0.1283], ["O", 0.4392, 0.182, 0.0771], ["Hf", 0.9909, 0.7926, 0.8964], ["O", 0.5112, 0.2256, 0.8367], ["O", 0.1558, 0.4461, 0.9112], ["O", 0.7334, 0.6787, 0.0164], ["O", 0.9993, 0.6419, 0.0027], ["Hf", 0.4804, 0.829, 0.4945], ["O", 0.3641, 0.4813, 0.2428], ["O", 0.6252, 0.0363, 0.9826], ["Hf", 0.8742, 0.8721, 0.2881], ["O", 0.6079, 0.8264, 0.6092], ["O", 0.8505, 0.8821, 0.9058], ["O", 0.7714, 0.4284, 0.6382], ["O", 0.6941, 0.0581, 0.6956], ["O", 0.3287, 0.3594, 0.7823], ["O", 0.6309, 0.4892, 0.9845], ["O", 0.7018, 0.6102, 0.8083], ["Hf", 0.8884, 0.5281, 0.7168], ["O", 0.2335, 0.5597, 0.7226], ["O", 0.8766, 0.0444, 0.2151], ["Hf", 0.9661, 0.7943, 0.6085], ["O", 0.4282, 0.2899, 0.4357], ["O", 0.0276, 0.4676, 0.6245], ["O", 0.8156, 0.2727, 0.2749], ["P", 0.3235, 0.0571, 0.5628], ["O", 0.1687, 0.933, 0.3047], ["O", 0.1286, 0.8814, 0.9597], ["Hf", 0.428, 0.7689, 0.9703], ["O", 0.5904, 0.1049, 0.2532]]}, "structure_after_r2scan": {"lattice_angstrom": [[11.576, -0.038, 0.26], [-0.038, 11.575, 0.129], [0.26, 0.129, 11.398]], "sites_fractional": [["Hf", 0.2892, 0.6284, 0.5656], ["O", 0.2305, 0.3446, 0.5732], ["O", 0.7432, 0.9365, 0.3727], ["P", 0.7167, 0.5759, 0.9319], ["O", 0.3778, 0.1557, 0.631], ["P", 0.8043, 0.0499, 0.621], ["O", 0.2814, 0.1023, 0.8875], ["O", 0.4296, 0.0021, 0.492], ["O", 0.6213, 0.5828, 0.5976], ["O", 0.4398, 0.6381, 0.1061], ["O", 0.9874, 0.853, 0.4349], ["O", 0.9661, 0.3858, 0.8216], ["O", 0.7522, 0.8659, 0.1455], ["Hf", 0.3136, 0.5251, 0.8738], ["O", 0.9479, 0.684, 0.7699], ["Hf", 0.5693, 0.7082, 0.7186], ["O", 0.1137, 0.7051, 0.5532], ["P", 0.6572, 0.4588, 0.579], ["O", 0.3393, 0.8503, 0.8435], ["O", 0.3729, 0.0611, 0.2578], ["Hf", 0.2586, 0.5856, 0.1563], ["O", 0.2647, 0.9721, 0.6398], ["O", 0.9671, 0.0967, 0.9501], ["O", 0.8945, 0.6363, 0.5663], ["O", 0.2226, 0.7376, 0.2163], ["Hf", 0.9538, 0.639, 0.1833], ["O", 0.2093, 0.5697, 0.4147], ["Hf", 0.2015, 0.1108, 0.2998], ["O", 0.5783, 0.3453, 0.217], ["Hf", 0.2753, 0.402, 0.4007], ["O", 0.5518, 0.7784, 0.3489], ["O", 0.4504, 0.6302, 0.8457], ["O", 0.2623, 0.6487, 0.9903], ["Hf", 0.9431, 0.2029, 0.819], ["Hf", 0.9926, 0.4593, 0.9893], ["O", 0.8998, 0.1222, 0.6746], ["Hf", 0.2208, 0.9593, 0.8156], ["Hf", 0.9892, 0.3593, 0.2594], ["O", 0.4252, 0.7129, 0.6225], ["O", 0.097, 0.3922, 0.3863], ["O", 0.9955, 0.3028, 0.0791], ["O", 0.3823, 0.4138, 0.0041], ["Hf", 0.7476, 0.1005, 0.3294], ["O", 0.5694, 0.3734, 0.6373], ["O", 0.2401, 0.1063, 0.4714], ["Hf", 0.4803, 0.0101, 0.1256], ["Hf", 0.6416, 0.7335, 0.2126], ["O", 0.87, 0.4802, 0.1509], ["O", 0.2839, 0.266, 0.2734], ["O", 0.7756, 0.1129, 0.5053], ["Hf", 0.369, 0.2403, 0.9267], ["Hf", 0.4039, 0.3282, 0.6138], ["O", 0.0934, 0.5027, 0.1591], ["Hf", 0.6461, 0.1403, 0.8478], ["O", 0.0667, 0.87, 0.745], ["O", 0.1069, 0.2187, 0.7616], ["Hf", 0.7353, 0.4309, 0.2834], ["O", 0.0328, 0.6618, 0.3307], ["O", 0.3122, 0.7796, 0.4528], ["O", 0.3845, 0.4889, 0.5227], ["O", 0.8936, 0.4719, 0.3668], ["Hf", 0.9944, 0.1306, 0.1131], ["Hf", 0.0213, 0.5423, 0.4642], ["O", 0.8326, 0.5116, 0.9158], ["O", 0.7749, 0.2346, 0.8719], ["O", 0.8107, 0.7028, 0.2712], ["O", 0.3465, 0.9084, 0.0711], ["O", 0.0027, 0.8197, 0.1594], ["Hf", 0.1546, 0.7799, 0.3853], ["Hf", 0.7007, 0.87, 0.9812], ["O", 0.668, 0.4339, 0.4471], ["O", 0.6334, 0.5581, 0.2152], ["O", 0.1508, 0.065, 0.1243], ["O", 0.0488, 0.1951, 0.2783], ["O", 0.5781, 0.8092, 0.8705], ["Hf", 0.1433, 0.381, 0.7307], ["O", 0.5461, 0.8377, 0.0961], ["Hf", 0.4578, 0.2237, 0.2755], ["Hf", 0.5046, 0.4778, 0.1215], ["O", 0.846, 0.9258, 0.6137], ["Hf", 0.1765, 0.8894, 0.1256], ["O", 0.4446, 0.1763, 0.073], ["Hf", 0.9936, 0.7925, 0.8969], ["O", 0.5067, 0.2267, 0.8286], ["O", 0.1505, 0.4465, 0.9115], ["O", 0.7227, 0.6799, 0.0138], ["O", 0.9947, 0.642, 0.0052], ["Hf", 0.4793, 0.8342, 0.4945], ["O", 0.3607, 0.4759, 0.2451], ["O", 0.6211, 0.0297, 0.9841], ["Hf", 0.877, 0.8693, 0.2926], ["O", 0.6026, 0.8364, 0.6088], ["O", 0.852, 0.8783, 0.9007], ["O", 0.7722, 0.4326, 0.6366], ["O", 0.695, 0.0547, 0.7052], ["O", 0.3254, 0.3588, 0.7837], ["O", 0.6227, 0.4924, 0.9775], ["O", 0.7056, 0.6163, 0.8026], ["Hf", 0.8856, 0.5296, 0.7203], ["O", 0.2361, 0.5585, 0.7212], ["O", 0.8815, 0.0422, 0.2227], ["Hf", 0.9694, 0.7929, 0.6126], ["O", 0.43, 0.2886, 0.4336], ["O", 0.0286, 0.4691, 0.6279], ["O", 0.8152, 0.2721, 0.2781], ["P", 0.3274, 0.0601, 0.5581], ["O", 0.1676, 0.9358, 0.3034], ["O", 0.1268, 0.886, 0.9591], ["Hf", 0.4261, 0.7671, 0.9679], ["O", 0.5922, 0.1, 0.2555]]}, "run_times": ["r²SCAN and HSE06 on the channel in our DFT code, 2 runs (3 to 12 atoms): 8 to 30 s each on 16 vCPUs (AMD EPYC, Intel Xeon).", "melt, quench and vibrations of the glass with PET-MAD, 6 runs (110 atoms): 2,249 to 2,726 s each on 4 vCPUs (AMD EPYC).", "r²SCAN relaxation of the glass in our DFT code, 6 runs (110 atoms): 255 to 842 s each on 16 vCPUs (AMD EPYC).", "levels of the glass in our DFT code, once with HSE06 and twice with dielectric-dependent PBE0, 6 runs (110 atoms): 584 to 987 s each on 16 vCPUs (AMD EPYC, Intel Xeon).", "melt and quench of the film with PET-MAD, 16 runs (125 atoms): 1,835 to 2,173 s each on 4 vCPUs (AMD EPYC).", "relaxation of the sheet on the film with PET-MAD and D3, 16 runs (161 atoms): 470 to 1,150 s each on 4 vCPUs (AMD EPYC).", "r²SCAN+rVV10 relaxation of the stack in our DFT code, 16 runs (161 atoms): 101 to 200 s each on 16 vCPUs (AMD EPYC, Intel Xeon)."]}